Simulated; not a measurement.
{"series": "Y on In in InP", "what_changes": "the dopant's concentration, and with it the shape of its ordered array", "about": "These values are gathered from the members' own records, and the series may have further members that aren't given here. A pair of members is compared in the methods that have both. The methods disagree on it if two put it in opposite orders, each by more than any stated margin, and it's otherwise too close to tell if one is within that margin. Signs are counted likewise. A percentage is null where the mean size is within the margin. Agreement between methods doesn't show that they're right.", "quantities": [{"quantity": "free electrons for each dopant, with holes negative", "methods_and_checks": ["Plane-wave PAW calculations in VASP 6.6.1 (our patched build) of ordered supercells with the undoped lattice, on r²SCAN's structures (with rVV10 in a layered host), with no spin–orbit coupling. Our own script unfolds their bands onto the host's."], "members": [{"member": "1.56% of the In sites (3.1×10²⁰ cm⁻³)", "r²SCAN": 0.0, "TASK": 0.0, "LAK": 0.0}, {"member": "3.12% of the In sites (6.1×10²⁰ cm⁻³)", "HSE06": 0.0, "r²SCAN": 0.0, "TASK": 0.0, "LAK": 0.0}, {"member": "6.25% of the In sites (1.2×10²¹ cm⁻³)", "HSE06": 0.0, "r²SCAN": 0.0, "TASK": 0.0, "LAK": 0.0}], "agreement": {"margin": 0.15, "all methods": {"on_each_member's_sign": {"agree": 0, "disagree": 0, "too_close_to_tell": 3}, "on_each_pair's_order": {"agree": 0, "disagree": 0, "too_close_to_tell": 3}}, "TASK against r²SCAN": {"on_each_member's_sign": {"agree": 0, "disagree": 0, "too_close_to_tell": 3}, "on_each_pair's_order": {"agree": 0, "disagree": 0, "too_close_to_tell": 3}, "mean_difference": 0.0, "mean_absolute_difference_as_percent_of_the_mean_size": null, "mean_absolute_difference_in_changes_between_members_as_percent_of_their_mean_size": null}, "LAK against r²SCAN": {"on_each_member's_sign": {"agree": 0, "disagree": 0, "too_close_to_tell": 3}, "on_each_pair's_order": {"agree": 0, "disagree": 0, "too_close_to_tell": 3}, "mean_difference": 0.0, "mean_absolute_difference_as_percent_of_the_mean_size": null, "mean_absolute_difference_in_changes_between_members_as_percent_of_their_mean_size": null}, "HSE06 against r²SCAN": {"on_each_member's_sign": {"agree": 0, "disagree": 0, "too_close_to_tell": 2}, "on_each_pair's_order": {"agree": 0, "disagree": 0, "too_close_to_tell": 1}, "mean_difference": 0.0, "mean_absolute_difference_as_percent_of_the_mean_size": null, "mean_absolute_difference_in_changes_between_members_as_percent_of_their_mean_size": null}}}, {"quantity": "the gap between the cell's own filled and empty bands, at the undoped lattice, in eV", "methods_and_checks": ["Plane-wave PAW calculations in VASP 6.6.1 (our patched build) of ordered supercells with the undoped lattice, on r²SCAN's structures (with rVV10 in a layered host), with no spin–orbit coupling. Our own script unfolds their bands onto the host's. It's over the k-points that were run, and counts the dopant's own bands. It's negative where they overlap, and isn't given where the carriers are clearly free or a band is partly filled. "], "members": [{"member": "1.56% of the In sites (3.1×10²⁰ cm⁻³)", "r²SCAN": 1.132, "TASK": 1.867, "LAK": 1.651}, {"member": "3.12% of the In sites (6.1×10²⁰ cm⁻³)", "HSE06": 1.51, "r²SCAN": 1.19, "TASK": 1.922, "LAK": 1.705}, {"member": "6.25% of the In sites (1.2×10²¹ cm⁻³)", "HSE06": 1.655, "r²SCAN": 1.337, "TASK": 2.071, "LAK": 1.84}], "agreement": {"margin": 0.01, "all methods": {"on_each_member's_sign": {"agree": 3, "disagree": 0}, "on_each_pair's_order": {"agree": 3, "disagree": 0}}, "TASK against r²SCAN": {"on_each_member's_sign": {"agree": 3, "disagree": 0}, "on_each_pair's_order": {"agree": 3, "disagree": 0}, "mean_difference": 0.734, "mean_absolute_difference_as_percent_of_the_mean_size": 60.2, "mean_absolute_difference_in_changes_between_members_as_percent_of_their_mean_size": 1.5}, "LAK against r²SCAN": {"on_each_member's_sign": {"agree": 3, "disagree": 0}, "on_each_pair's_order": {"agree": 3, "disagree": 0}, "mean_difference": 0.512, "mean_absolute_difference_as_percent_of_the_mean_size": 42.0, "mean_absolute_difference_in_changes_between_members_as_percent_of_their_mean_size": 7.8}, "HSE06 against r²SCAN": {"on_each_member's_sign": {"agree": 2, "disagree": 0}, "on_each_pair's_order": {"agree": 1, "disagree": 0}, "mean_difference": 0.319, "mean_absolute_difference_as_percent_of_the_mean_size": 25.2, "mean_absolute_difference_in_changes_between_members_as_percent_of_their_mean_size": 1.4}}}, {"quantity": "the change in the gap between the host's band edges, at the undoped lattice, in eV", "methods_and_checks": ["Plane-wave PAW calculations in VASP 6.6.1 (our patched build) of ordered supercells with the undoped lattice, on r²SCAN's structures (with rVV10 in a layered host), with no spin–orbit coupling. Our own script unfolds their bands onto the host's. None of these functionals has the carriers' dynamical screening, which narrows a real doped crystal's gap, and only the hybrid has part of their exchange. The gap's narrowing by carriers missed our check: for Si in β-Ga₂O₃ and Zn in GaAs, HSE06 gave only about 12% of that inferred from measurements, and the meta-GGAs about 5%. For 11 isovalent dopants in tetrahedral hosts and In₂O₃, HSE06's change of gap, with the lattice free, always had the measured sign, and a median error of 0.02 eV, or 18% (15 to 34% in the meta-GGAs). It missed our check on the differences between one host's dopants. The array's shape matters. For 147 dopants in two shapes of cell, scaled to one concentration, r²SCAN's change of gap differed by a median of 0.012 eV (28% of it), and for one in ten by over 0.04 eV, or more than its own size. The edges are the host's own, at Γ and at Γ, and each is the mean of any states that the dopant splits, at one k-point of the cell. Its own states, a split-off one or another valley may lie further into the gap."], "members": [{"member": "1.56% of the In sites (3.1×10²⁰ cm⁻³)", "r²SCAN": 0.056, "TASK": 0.053, "LAK": 0.052}, {"member": "3.12% of the In sites (6.1×10²⁰ cm⁻³)", "HSE06": 0.117, "r²SCAN": 0.115, "TASK": 0.108, "LAK": 0.106}, {"member": "6.25% of the In sites (1.2×10²¹ cm⁻³)", "HSE06": 0.265, "r²SCAN": 0.261, "TASK": 0.257, "LAK": 0.242}], "agreement": {"margin": 0.01, "all methods": {"on_each_member's_sign": {"agree": 3, "disagree": 0}, "on_each_pair's_order": {"agree": 3, "disagree": 0}}, "TASK against r²SCAN": {"on_each_member's_sign": {"agree": 3, "disagree": 0}, "on_each_pair's_order": {"agree": 3, "disagree": 0}, "mean_difference": -0.00467, "mean_absolute_difference_as_percent_of_the_mean_size": 3.2, "mean_absolute_difference_in_changes_between_members_as_percent_of_their_mean_size": 2.0}, "LAK against r²SCAN": {"on_each_member's_sign": {"agree": 3, "disagree": 0}, "on_each_pair's_order": {"agree": 3, "disagree": 0}, "mean_difference": -0.0107, "mean_absolute_difference_as_percent_of_the_mean_size": 7.4, "mean_absolute_difference_in_changes_between_members_as_percent_of_their_mean_size": 7.3}, "HSE06 against r²SCAN": {"on_each_member's_sign": {"agree": 2, "disagree": 0}, "on_each_pair's_order": {"agree": 1, "disagree": 0}, "mean_difference": 0.003, "mean_absolute_difference_as_percent_of_the_mean_size": 1.6, "mean_absolute_difference_in_changes_between_members_as_percent_of_their_mean_size": 1.4}}}, {"quantity": "the change in the gap once the lattice is free, in eV", "methods_and_checks": ["Plane-wave PAW calculations in VASP 6.6.1 (our patched build) of ordered supercells with the undoped lattice, on r²SCAN's structures (with rVV10 in a layered host), with no spin–orbit coupling. Our own script unfolds their bands onto the host's. None of these functionals has the carriers' dynamical screening, which narrows a real doped crystal's gap, and only the hybrid has part of their exchange. The gap's narrowing by carriers missed our check: for Si in β-Ga₂O₃ and Zn in GaAs, HSE06 gave only about 12% of that inferred from measurements, and the meta-GGAs about 5%. For 11 isovalent dopants in tetrahedral hosts and In₂O₃, HSE06's change of gap, with the lattice free, always had the measured sign, and a median error of 0.02 eV, or 18% (15 to 34% in the meta-GGAs). It missed our check on the differences between one host's dopants. The array's shape matters. For 147 dopants in two shapes of cell, scaled to one concentration, r²SCAN's change of gap differed by a median of 0.012 eV (28% of it), and for one in ten by over 0.04 eV, or more than its own size. The edges are the host's own, at Γ and at Γ, and each is the mean of any states that the dopant splits, at one k-point of the cell. Its own states, a split-off one or another valley may lie further into the gap. To that is added the undoped host's change of gap, in r²SCAN, under the strain that would free the doped cell."], "members": [{"member": "1.56% of the In sites (3.1×10²⁰ cm⁻³)", "r²SCAN": 0.036, "TASK": 0.033, "LAK": 0.032}, {"member": "3.12% of the In sites (6.1×10²⁰ cm⁻³)", "HSE06": 0.077, "r²SCAN": 0.075, "TASK": 0.068, "LAK": 0.067}, {"member": "6.25% of the In sites (1.2×10²¹ cm⁻³)", "HSE06": 0.187, "r²SCAN": 0.182, "TASK": 0.179, "LAK": 0.164}], "agreement": {"margin": 0.01, "all methods": {"on_each_member's_sign": {"agree": 3, "disagree": 0}, "on_each_pair's_order": {"agree": 3, "disagree": 0}}, "TASK against r²SCAN": {"on_each_member's_sign": {"agree": 3, "disagree": 0}, "on_each_pair's_order": {"agree": 3, "disagree": 0}, "mean_difference": -0.00433, "mean_absolute_difference_as_percent_of_the_mean_size": 4.4, "mean_absolute_difference_in_changes_between_members_as_percent_of_their_mean_size": 2.7}, "LAK against r²SCAN": {"on_each_member's_sign": {"agree": 3, "disagree": 0}, "on_each_pair's_order": {"agree": 3, "disagree": 0}, "mean_difference": -0.01, "mean_absolute_difference_as_percent_of_the_mean_size": 10.2, "mean_absolute_difference_in_changes_between_members_as_percent_of_their_mean_size": 9.6}, "HSE06 against r²SCAN": {"on_each_member's_sign": {"agree": 2, "disagree": 0}, "on_each_pair's_order": {"agree": 1, "disagree": 0}, "mean_difference": 0.0035, "mean_absolute_difference_as_percent_of_the_mean_size": 2.7, "mean_absolute_difference_in_changes_between_members_as_percent_of_their_mean_size": 2.8}}}, {"quantity": "the lattice's mean linear strain over the dopants' density, in Å³", "methods_and_checks": ["r²SCAN in VASP 6.6.1 (our patched build): the stress of an ordered supercell, relaxed at the undoped lattice, over the host's stiffness. Against measured lattices, for 17 dopants in Si, Ge, diamond, GaAs, GaSb and two oxides, the median error in the strain over the dopants' density was 0.25 Å³, or 9%, with every sign right, which passed our check. In those oxides, Nb's in SrTiO₃ was 1% too large, and Sn's in In₂O₃ 37% too small. It has no layered host."], "members": [{"member": "1.56% of the In sites (3.1×10²⁰ cm⁻³)", "r²SCAN": 3.69}, {"member": "3.12% of the In sites (6.1×10²⁰ cm⁻³)", "r²SCAN": 3.66}, {"member": "6.25% of the In sites (1.2×10²¹ cm⁻³)", "r²SCAN": 3.65}]}]}